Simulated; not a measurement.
{"formula": "MnPd3Pt12", "space_group": "P4/mmm", "property": "electric field gradients and quadrupole couplings", "method": {"name": "r²SCAN", "program": "dft", "known_error": "In our tests on 74 crystals, none a known magnet or with a U, 83 quadrupole couplings lay typically 10% from the measured ones, but small ones can be far off, and in four salts with nearly degenerate d orbitals Fe's Mössbauer splittings were mostly 1.6 to 3 times too large."}, "notes": ["Spin–orbit coupling is left out, which can move the gradients at and beside Pt. In our tests it moved some heavy elements' by next to nothing, and Bi's in Bi₂Se₃ by over half.", "The gradients are those of the magnetic state, whose order, uneven filling of the orbitals or slight distortion can give a site a gradient or an asymmetry that the structure's symmetry forbids.", "The remaining notes are on the crystal's structure and ground state.", "r²SCAN can give a metal moments that are too large, or that the real one lacks, and can choose the wrong order."], "caution": "Some of these results are doubtful; see the notes after them.", "structure": {"cell": {"a": 3.919, "c": 15.747}, "sites": [["Mn", "1a", 0, 0, 0], ["Pd", "1b", 0, 0, 0.5], ["Pd", "2g", 0, 0, 0.2502], ["Pt", "1c", 0.5, 0.5, 0], ["Pt", "1d", 0.5, 0.5, 0.5], ["Pt", "2h", 0.5, 0.5, 0.2486], ["Pt", "4i", 0, 0.5, 0.1226], ["Pt", "4i", 0, 0.5, 0.3752]], "relaxed_in": "r²SCAN", "starting_structure": "a calculated one from the Alexandria database"}, "values": {"sites": null}, "ground_state": {"method": "r²SCAN", "program": "dft", "energy_above_hull_meV_per_atom": 0, "magnetic_order": "ferrimagnetic", "kind_of_order_is_decided_in_this_method": false}, "notes_on_the_results": {"notes": ["The gradients are for atoms at rest. Vzz is the tensor's principal value of largest size, in 10²¹ V/m², and η its asymmetry. A site's number counts its element's sites in the structure's order. None is given as a value, since a gradient at Pt didn't settle.", "At Pt1, Vzz = −5.61 to −5.37 along c and η = 0.", "The gradient at Pt2 didn't settle, since its Vzz of about +1.12 changes by 0.77 on a coarser mesh of k-points.", "The gradient at Pt3 didn't settle, since its Vzz of about −0.02 changes by 0.27 on a coarser mesh of k-points.", "At Pt4, Vzz = −1.65 to −1.24 at right angles to c and η = 0.64 to 0.90. A coarser mesh of k-points changes it by 6%.", "The gradient at Pt5 didn't settle, since its Vzz of about +1.27 changes by 0.70 on a coarser mesh of k-points.", "By Löwdin's projections, Pt1's d orbitals hold 8.98 electrons, and dxy + dx²−y² − (dxz + dyz)/2 − dz² is +0.10, with z along the axis of Vzz; Pt4's d orbitals hold 8.98 electrons, and dxy + dx²−y² − (dxz + dyz)/2 − dz² is +0.09, with z along the axis of Vzz. These counts move charge from anions to cations, so they compare only between sites with like neighbours, and to about 0.03 electron. A positive imbalance makes Vzz more positive, but uneven p orbitals, which aren't counted, often outweigh it.", "Vzz at other sites: Mn −0.55 to −0.51, Pd1 +0.68, Pd2 −2.04 to −1.90.", "At another element's site that isn't called unsure, a coarser mesh of k-points may change the gradient by up to a quarter, or by 0.04 × 10²¹ V/m² where it is small.", "The remaining notes are on the crystal's structure and ground state.", "The magnetic order is undecided, since the lowest states are too close to rank with confidence."]}, "run_times": {"this_property": ["r²SCAN single point with electric field gradients, 2 runs (32 atoms, spin-polarised, 800 eV cutoff): 5.0 min (128 k-points) and 7.7 min (200 k-points) on 16 vCPUs.", "r²SCAN single point (32 atoms, 576 k-points, spin-polarised): 8.1 min on 16 vCPUs (AMD EPYC).", "Together these used 5.5 vCPU-hours."]}}